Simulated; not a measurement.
{"formula": "Cu2InAl3", "space_group": "P-4m2", "property": "plasma frequency and Fermi velocity", "method": {"name": "r²SCAN", "program": "The DFT code and BoltzTraP2 26.3.1", "known_error": "In our tests on 28 metals, its plasma frequencies missed the measured ones by 13% in the median and were mostly too high, most of all in the magnets Fe and FeSn, at 1.7 and 2.6 times the measured."}, "notes": ["BoltzTraP2 interpolated the bands from 468 irreducible k-points. The sums over the Fermi surface are at 300 K, without spin–orbit coupling. The plasma frequency is Drude's, unscreened. All electrons are taken to have one mean free path λ, which isn't calculated. Correlations that make electrons heavier are left out."], "structure": {"cell": {"a": 4.153, "c": 5.89}, "sites": [["Cu", "2g", 0, 0.5, 0.2661], ["In", "1a", 0, 0, 0], ["Al", "1b", 0.5, 0.5, 0], ["Al", "1c", 0.5, 0.5, 0.5], ["Al", "1d", 0, 0, 0.5]], "relaxed_in": "r²SCAN", "starting_structure": "a calculated one from the Open Quantum Materials Database"}, "values": {"plasma_frequency_eV": 7.77, "rms_fermi_velocity_1e5_m_per_s": 12.2, "resistivity_times_mean_free_path_1e-16_ohm_m2": 10.3, "lowest_plasma_frequency_eV": 7.31, "highest_plasma_frequency_eV": 7.99, "resistivity_times_mean_free_path_along_best_axis_1e-16_ohm_m2": 9.79, "resistivity_times_mean_free_path_along_worst_axis_1e-16_ohm_m2": 11.4}, "ground_state": {"method": "r²SCAN", "program": "dft", "energy_above_hull_meV_per_atom": 53, "magnetic_order": "none"}, "notes_on_the_results": {"notes": ["The plasma frequency is 7.99 eV in the ab plane and 7.31 along c, with a root mean square of 7.77. On their own k-mesh, these sums have 0.26 states per eV and atom at the Fermi level.", "The resistivity times λ is 9.79 × 10⁻¹⁶ Ω m² in the ab plane and 11.4 along c, with a harmonic mean of 10.3."]}, "run_times": {"this_property": ["r²SCAN single point with band energies, 4 runs (6 atoms, 490 k-points): from 13 s (bands at 84 k-points) to 47 s (bands at 320 k-points) on 4 vCPUs, summing to 91 s.", "r²SCAN single point with band energies (6 atoms, 490 k-points, bands at 468 k-points): 10 s on 16 vCPUs (Intel Xeon).", "BoltzTraP2, band interpolation and Boltzmann transport, 3 runs (6 atoms, 6 bands): from 11 s (189 irreducible k-points) to 12 s (84 irreducible k-points) on 4 vCPUs (AMD EPYC), summing to 34 s.", "Together these used 11 vCPU-minutes."]}}